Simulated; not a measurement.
{"formula": "C14H20N2O10", "space_group": "P-1", "property": "orbital make-up of the electronic states", "method": {"name": "r²SCAN+rVV10, with Löwdin's projections of the states", "program": "our DFT code", "known_error": "In our tests on 61 crystals, our DFT code and VASP agreed within 0.05 eV on a centre and 1 point on a share nine times in ten, but another choice of orbitals often changes a share by 10 to 60% of itself, and typically moves a centre by 0.1 eV, or by 0.3 for an early metal's d and 0.7 for a metal's p."}, "notes": ["Our DFT code projects the states on free atoms' orbitals, made orthogonal by Löwdin's method, and our own script averages over energy, so counts and shares are approximate.", "A shell's centre is the mean energy of the middle 80% of its filled states, over all its element's atoms, and its marks are the means around their 10% and 90% points. Its count includes its share of the bonds, so a formally empty shell has one too.", "Energies are from the valence-band top, and states are counted down to −12 eV. A shell may have gaps between its marks, so its centre is a mean and needn't be a level. Weight in a distant band can pull a mark far out, and the centre too.", "The shares of the highest filled and the lowest empty state are means over any states that are degenerate with them. Those within 0.3 eV can differ, since a flatter band nearby can outweigh that state.", "The rest of the states lies in shells that aren't named, such as most elements' outer s, or in no orbital, as between the atoms.", "The remaining notes are on the crystal's structure and ground state.", "In a crystal of molecules, the gap in r²SCAN+rVV10 was typically 35 to 45% narrower than by G₀W₀ in our tests."], "caution": "Some of these results are doubtful; see the notes after them.", "values": {"filled_shells": {"C 2p": {"electrons_per_atom": 2.5, "centre_eV": -6.54, "lower_mark_eV": -10.1, "upper_mark_eV": -2.7}, "H 1s": {"electrons_per_atom": 0.5, "centre_eV": -7.38, "lower_mark_eV": -10.9, "upper_mark_eV": -4.3}, "O 2p": {"electrons_per_atom": 4.7, "centre_eV": -5.52, "lower_mark_eV": -9.8, "upper_mark_eV": -2.9}, "N 2p": {"electrons_per_atom": 3.3, "centre_eV": -5.59, "lower_mark_eV": -10.0, "upper_mark_eV": -0.5}}, "shares_within_0.3_eV_of_the_valence_band_top_percent": {"C 2p": 46, "N 2p": 42, "H 1s": 5, "O 2p": 2, "the rest": 4}, "shares_within_0.3_eV_of_the_conduction_band_bottom_percent": {"C 2p": 66, "O 2p": 20, "H 1s": 7, "the rest": 7}, "shares_of_the_highest_filled_state_percent": {"N 2p": 45, "C 2p": 42, "H 1s": 5, "O 2p": 3, "the rest": 5}, "shares_of_the_lowest_empty_state_percent": {"C 2p": 78, "O 2p": 11, "H 1s": 2, "the rest": 8}}, "structure": {"cell": {"a": 4.985, "b": 8.177, "c": 9.688, "alpha": 78.17, "beta": 88.42, "gamma": 84.03}, "sites": [["C", "2i", 0.0488, 0.3307, 0.498], ["C", "2i", 0.159, 0.613, 0.4199], ["C", "2i", 0.2138, 0.4425, 0.4156], ["C", "2i", 0.244, 0.155, 0.2541], ["C", "2i", 0.4035, 0.6213, 0.1209], ["C", "2i", 0.4696, 0.2132, 0.3284], ["C", "2i", 0.431, 0.4903, 0.7592], ["H", "2i", 0.0787, 0.197, 0.5002], ["H", "2i", 0.0619, 0.9716, 0.228], ["H", "2i", 0.1793, 0.439, 0.12], ["H", "2i", 0.2257, 0.9365, 0.9367], ["H", "2i", 0.2885, 0.1217, 0.8796], ["H", "2i", 0.2817, 0.7051, 0.3609], ["H", "2i", 0.2662, 0.5564, 0.809], ["H", "2i", 0.3399, 0.4088, 0.7012], ["H", "2i", 0.3455, 0.8095, 0.731], ["H", "2i", 0.4973, 0.1348, 0.4343], ["O", "2i", 0.0995, 0.2536, 0.1676], ["O", "2i", 0.182, 0.0343, 0.8619], ["O", "2i", 0.2143, -0.005, 0.2884], ["O", "2i", 0.2037, 0.5588, 0.0718], ["O", "2i", 0.4586, 0.7634, 0.0682], ["N", "2i", 0.4217, 0.3881, 0.3319]], "relaxed_in": "r²SCAN+rVV10", "starting_structure": "a measured one from the Crystallography Open Database"}, "ground_state": {"method": "r²SCAN+rVV10", "program": "our DFT code", "energy_above_hull_meV_per_atom": 168, "magnetic_order": "none"}, "notes_on_the_results": {"notes": ["What a shell has below the lowest energy that is counted, as in the 2s bands of N, O and F, is left out, so its count can be short. That limit may run through a band here, so the marks and centres of C 2p and H 1s may depend on it.", "The remaining notes are on the crystal's structure and ground state.", "Its volume ends 8% smaller than in the measured structure from which it began. The calculation leaves out thermal and zero-point expansion."]}, "run_times": {"this_property": ["Our DFT code, r²SCAN+rVV10 single point with density of states (46 atoms, 60 k-points, 462-point k-mesh for the density of states): 69 s on 16 vCPUs (AMD EPYC)."]}}